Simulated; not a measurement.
{"material": "Ge/Si₀.₆₂₅Ge₀.₃₇₅ on Ge(001)", "family": "junctions of silicon, germanium and tin", "design": {"substrate": "Ge", "face": "001", "first": "Ge", "second": "Si0.625Ge0.375"}, "junction": "Ge/Si₀.₆₂₅Ge₀.₃₇₅ on Ge(001)", "substrate": "Ge", "face": "001", "method": "VASP. Each layer is strained to the substrate's lattice and relaxed in r²SCAN+rVV10. Its band edges are HSE06's, plus the shift that spin–orbit coupling gives the valence edge in r²SCAN. A superlattice of the two, relaxed in r²SCAN, lines them up. An alloy's conduction edge is the centre of its lowest unfolded valley. Its valence edge comes from the centre of its cell's three top levels, split again by the standard three-band formula, with its parents' calculated splitting under this strain and the cell's own strength of spin–orbit coupling.", "check_against_measurements": {"summary": "Against 19 measured junctions on (001), the barrier for holes missed by 0.10 eV on average, which passed narrowly. Most were measured by only one laboratory each, 17 have pure silicon as one side, and only three differ in tin, by up to 10%. The four barriers for electrons all join silicon to alloys with at most 35% germanium, so those in germanium-rich or tin alloys are unchecked, as are junctions of germanium with its tin alloys, the (110) face and the gaps.", "properties": {"barrier for holes": {"bar": "met", "least_change_taken_as_resolved": "0.2 eV"}, "barrier for electrons": {"bar": "missed, with only four measured junctions against the six needed, though those were 0.05 eV off on average", "least_change_taken_as_resolved": "0.2 eV"}}}, "limits": "The atoms are at rest and the interfaces abrupt. Each layer is taken as coherent and uniform, whether or not it could be grown so. This method's gaps are mostly too small, by up to about 0.3 eV in cubic III–V compounds, 0.5 in cubic II–VI ones and 0.9 in ZnO, so it can close a narrow gap that is really open. Against the centre of the top levels in cells of 256 atoms, in r²SCAN without spin–orbit coupling, an alloy's valence edge was mostly within 0.04 eV, but up to 0.12 too low in alloys of very unlike anions, whose highest, partly localised level lay up to 0.18 above it. The small cell also mixes the valleys, so the conduction edge can lie 0.3 eV above the cell's lowest level, and is then uncertain by about 0.1.", "definition": "A barrier is the step in energy that a carrier meets in passing from the first layer into the second, as the mean of the superlattice's two interfaces. For electrons it is the second layer's conduction edge less the first's, and for holes the first layer's valence edge less the second's.", "barriers_eV": {"HSE06": {"electrons": -0.459, "holes": 0.261}, "HSE06 with spin–orbit coupling": {"electrons": -0.459, "holes": 0.346}}, "alignment_as_calculated": "of type II, with electrons in the second layer and holes in the first, whose edges lie 0.26 eV apart", "first_layer": {"material": "Ge", "cell": "four atoms", "unstrained_a_by_Vegards_law_A": 5.65, "mean_strain_in_plane_percent": 0.0, "strain_along_growth_axis_percent": 0.0, "mean_tensile_stress_in_plane_GPa": -0.0, "mean_bond_lengths_A": {"Ge–Ge": 2.447}, "band_gap_eV": {"HSE06": 0.812, "HSE06 with spin–orbit coupling": 0.716}, "HSE06_valleys_above_conduction_edge_eV": {"L": [-0.0, -0.0, 0.0, 0.0], "Γ": [0.09], "Δ": [0.24, 0.24, 0.24], "X": [0.44, 0.44, 0.44]}, "r2SCAN_splitting_of_top_two_valence_bands_eV": 0.0, "structure_before_relaxing": {"cell_A": [[3.995, 0.0, 0.0], [0.0, 3.995, 0.0], [0.0, 0.0, 5.65]], "symbols": ["Ge", "Ge", "Ge", "Ge"], "positions_A": [[0.0, 0.0, 0.706], [1.998, 0.0, 2.119], [1.998, 1.998, 3.531], [0.0, 1.998, 4.944]]}, "structure_after_relaxing": {"cell_A": [[3.995, 0.0, 0.0], [0.0, 3.995, 0.0], [0.0, 0.0, 5.65]], "symbols": ["Ge", "Ge", "Ge", "Ge"], "positions_A": [[0.0, 0.0, 0.706], [1.998, 0.0, 2.119], [1.998, 1.998, 3.531], [0.0, 1.998, 4.944]]}}, "second_layer": {"material": "Si0.625Ge0.375", "cell": "one special quasirandom structure of 32 atoms", "unstrained_a_by_Vegards_law_A": 5.514, "mean_strain_in_plane_percent": 2.47, "strain_along_growth_axis_percent": -2.09, "mean_tensile_stress_in_plane_GPa": 4.1, "mean_bond_lengths_A": {"Ge–Ge": 2.461, "Si–Ge": 2.419, "Si–Si": 2.384}, "band_gap_eV": {"HSE06": 0.614, "HSE06 with spin–orbit coupling": 0.602}, "HSE06_valleys_above_conduction_edge_eV": {"Δ": [0.44, 0.43, 0.0], "X": [0.53, 0.51, 0.18], "L": [0.66, 0.67, 0.66, 0.66], "Γ": [1.73]}, "splitting_of_top_two_valence_bands_from_its_parents_under_this_strain_eV": 0.281, "small_cells_own_highest_level_above_the_valence_edge_eV": -0.002, "structure_before_relaxing": {"cell_A": [[7.99, 0.0, 0.0], [0.0, 7.99, 0.0], [0.0, 0.0, 10.778]], "symbols": ["Si", "Si", "Si", "Si", "Si", "Si", "Si", "Ge", "Si", "Si", "Si", "Si", "Si", "Si", "Ge", "Ge", "Ge", "Si", "Si", "Si", "Ge", "Si", "Ge", "Ge", "Ge", "Ge", "Ge", "Si", "Ge", "Ge", "Si", "Si"], "positions_A": [[0.0, 0.0, 0.674], [1.998, 0.0, 2.021], [1.998, 1.998, 3.368], [0.0, 1.998, 4.716], [0.0, 0.0, 6.063], [1.998, 0.0, 7.41], [1.998, 1.998, 8.757], [0.0, 1.998, 10.105], [0.0, 3.995, 0.674], [1.998, 3.995, 2.021], [1.998, 5.993, 3.368], [0.0, 5.993, 4.716], [0.0, 3.995, 6.063], [1.998, 3.995, 7.41], [1.998, 5.993, 8.757], [0.0, 5.993, 10.105], [3.995, 0.0, 0.674], [5.993, 0.0, 2.021], [5.993, 1.998, 3.368], [3.995, 1.998, 4.716], [3.995, 0.0, 6.063], [5.993, 0.0, 7.41], [5.993, 1.998, 8.757], [3.995, 1.998, 10.105], [3.995, 3.995, 0.674], [5.993, 3.995, 2.021], [5.993, 5.993, 3.368], [3.995, 5.993, 4.716], [3.995, 3.995, 6.063], [5.993, 3.995, 7.41], [5.993, 5.993, 8.757], [3.995, 5.993, 10.105]]}, "structure_after_relaxing": {"cell_A": [[7.99, 0.0, 0.0], [0.0, 7.99, 0.0], [0.0, 0.0, 10.797]], "symbols": ["Si", "Si", "Si", "Si", "Si", "Si", "Si", "Ge", "Si", "Si", "Si", "Si", "Si", "Si", "Ge", "Ge", "Ge", "Si", "Si", "Si", "Ge", "Si", "Ge", "Ge", "Ge", "Ge", "Ge", "Si", "Ge", "Ge", "Si", "Si"], "positions_A": [[0.008, 0.004, 0.729], [1.972, -0.007, 2.062], [1.987, 1.993, 3.374], [0.004, 1.99, 4.73], [0.008, -0.002, 6.07], [1.971, 0.024, 7.406], [1.982, 1.993, 8.725], [0.039, 1.991, 10.151], [0.029, 3.993, 0.702], [1.972, 4.003, 2.059], [1.983, 5.997, 3.38], [0.038, 5.998, 4.751], [0.028, 3.995, 6.043], [1.971, 3.97, 7.405], [2.008, 5.997, 8.746], [-0.019, 6.001, 10.157], [3.988, -0.022, 0.706], [6.019, 0.025, 2.043], [6.003, 1.972, 3.4], [3.991, 1.988, 4.676], [3.986, 0.003, 6.061], [6.018, -0.029, 7.402], [6.009, 1.972, 8.751], [3.959, 1.99, 10.093], [3.966, 4.019, 0.676], [6.019, 3.968, 2.04], [6.008, 6.018, 3.408], [3.959, 6.0, 4.698], [3.964, 3.99, 6.032], [6.018, 4.026, 7.401], [5.982, 6.019, 8.773], [4.012, 6.002, 10.101]]}}, "superlattice_before_relaxing": {"cell_A": [[7.99, 0.0, 0.0], [0.0, 7.99, 0.0], [0.0, 0.0, 33.146]], "symbols": ["Ge", "Ge", "Ge", "Ge", "Ge", "Ge", "Ge", "Ge", "Ge", "Ge", "Ge", "Ge", "Ge", "Ge", "Ge", "Ge", "Ge", "Ge", "Ge", "Ge", "Ge", "Ge", "Ge", "Ge", "Ge", "Ge", "Ge", "Ge", "Ge", "Ge", "Ge", "Ge", "Ge", "Ge", "Ge", "Ge", "Ge", "Ge", "Ge", "Ge", "Ge", "Ge", "Ge", "Ge", "Ge", "Ge", "Ge", "Ge", "Si", "Si", "Si", "Si", "Si", "Si", "Si", "Ge", "Si", "Si", "Si", "Si", "Si", "Si", "Ge", "Ge", "Ge", "Si", "Si", "Si", "Ge", "Si", "Ge", "Ge", "Ge", "Ge", "Ge", "Si", "Ge", "Ge", "Si", "Si", "Si", "Si", "Si", "Si", "Si", "Si", "Si", "Si", "Ge", "Si", "Si", "Si", "Ge", "Ge", "Ge", "Si"], "positions_A": [[7.99, 7.99, 0.706], [1.998, 7.99, 2.119], [1.998, 1.998, 3.531], [7.99, 1.998, 4.944], [7.99, 7.99, 6.356], [1.998, 7.99, 7.769], [1.998, 1.998, 9.181], [7.99, 1.998, 10.594], [7.99, 7.99, 12.006], [1.998, 7.99, 13.419], [1.998, 1.998, 14.831], [7.99, 1.998, 16.244], [7.99, 3.995, 0.706], [1.998, 3.995, 2.119], [1.998, 5.993, 3.531], [7.99, 5.993, 4.944], [7.99, 3.995, 6.356], [1.998, 3.995, 7.769], [1.998, 5.993, 9.181], [7.99, 5.993, 10.594], [7.99, 3.995, 12.006], [1.998, 3.995, 13.419], [1.998, 5.993, 14.831], [7.99, 5.993, 16.244], [3.995, 7.99, 0.706], [5.993, 7.99, 2.119], [5.993, 1.998, 3.531], [3.995, 1.998, 4.944], [3.995, 7.99, 6.356], [5.993, 7.99, 7.769], [5.993, 1.998, 9.181], [3.995, 1.998, 10.594], [3.995, 7.99, 12.006], [5.993, 7.99, 13.419], [5.993, 1.998, 14.831], [3.995, 1.998, 16.244], [3.995, 3.995, 0.706], [5.993, 3.995, 2.119], [5.993, 5.993, 3.531], [3.995, 5.993, 4.944], [3.995, 3.995, 6.356], [5.993, 3.995, 7.769], [5.993, 5.993, 9.181], [3.995, 5.993, 10.594], [3.995, 3.995, 12.006], [5.993, 3.995, 13.419], [5.993, 5.993, 14.831], [3.995, 5.993, 16.244], [0.008, 0.004, 17.679], [1.972, 7.983, 19.012], [1.987, 1.993, 20.324], [0.004, 1.99, 21.68], [0.008, 7.988, 23.02], [1.971, 0.024, 24.356], [1.982, 1.993, 25.675], [0.039, 1.991, 27.101], [0.029, 3.993, 17.652], [1.972, 4.003, 19.009], [1.983, 5.997, 20.33], [0.038, 5.998, 21.701], [0.028, 3.995, 22.993], [1.971, 3.97, 24.355], [2.008, 5.997, 25.696], [7.971, 6.001, 27.107], [3.988, 7.968, 17.656], [6.019, 0.025, 18.993], [6.003, 1.972, 20.35], [3.991, 1.988, 21.626], [3.986, 0.003, 23.011], [6.018, 7.961, 24.352], [6.009, 1.972, 25.701], [3.959, 1.99, 27.043], [3.966, 4.019, 17.626], [6.019, 3.968, 18.99], [6.008, 6.018, 20.358], [3.959, 6.0, 21.648], [3.964, 3.99, 22.982], [6.018, 4.026, 24.351], [5.982, 6.019, 25.723], [4.012, 6.002, 27.051], [0.008, 0.004, 28.476], [1.972, 7.983, 29.809], [1.987, 1.993, 31.121], [0.004, 1.99, 32.477], [0.029, 3.993, 28.449], [1.972, 4.003, 29.806], [1.983, 5.997, 31.127], [0.038, 5.998, 32.498], [3.988, 7.968, 28.453], [6.019, 0.025, 29.79], [6.003, 1.972, 31.147], [3.991, 1.988, 32.423], [3.966, 4.019, 28.423], [6.019, 3.968, 29.787], [6.008, 6.018, 31.155], [3.959, 6.0, 32.445]]}, "superlattice_after_relaxing": {"cell_A": [[7.99, 0.0, 0.0], [0.0, 7.99, 0.0], [0.0, 0.0, 33.146]], "symbols": ["Ge", "Ge", "Ge", "Ge", "Ge", "Ge", "Ge", "Ge", "Ge", "Ge", "Ge", "Ge", "Ge", "Ge", "Ge", "Ge", "Ge", "Ge", "Ge", "Ge", "Ge", "Ge", "Ge", "Ge", "Ge", "Ge", "Ge", "Ge", "Ge", "Ge", "Ge", "Ge", "Ge", "Ge", "Ge", "Ge", "Ge", "Ge", "Ge", "Ge", "Ge", "Ge", "Ge", "Ge", "Ge", "Ge", "Ge", "Ge", "Si", "Si", "Si", "Si", "Si", "Si", "Si", "Ge", "Si", "Si", "Si", "Si", "Si", "Si", "Ge", "Ge", "Ge", "Si", "Si", "Si", "Ge", "Si", "Ge", "Ge", "Ge", "Ge", "Ge", "Si", "Ge", "Ge", "Si", "Si", "Si", "Si", "Si", "Si", "Si", "Si", "Si", "Si", "Ge", "Si", "Si", "Si", "Ge", "Ge", "Ge", "Si"], "positions_A": [[8.0, 7.997, 0.688], [2.001, 7.997, 2.112], [1.999, 2.0, 3.525], [7.989, 1.998, 4.933], [7.989, 7.99, 6.348], [1.998, 7.99, 7.764], [1.999, 1.998, 9.181], [7.989, 1.998, 10.596], [7.989, 7.989, 12.008], [1.994, 7.99, 13.422], [1.989, 1.992, 14.835], [8.0, 1.995, 16.278], [7.995, 3.988, 0.68], [2.0, 3.989, 2.102], [1.999, 5.991, 3.515], [7.99, 5.992, 4.93], [7.989, 3.996, 6.349], [1.998, 3.995, 7.764], [1.999, 5.993, 9.181], [7.989, 5.992, 10.594], [7.99, 3.997, 12.011], [1.994, 3.997, 13.431], [1.987, 5.999, 14.844], [7.994, 5.996, 16.288], [3.985, 7.995, 0.679], [5.99, 7.991, 2.093], [5.991, 1.998, 3.513], [3.997, 1.998, 4.935], [3.996, 7.99, 6.349], [5.993, 7.99, 7.766], [5.992, 1.998, 9.181], [3.996, 1.998, 10.6], [3.997, 7.99, 12.016], [5.997, 7.991, 13.433], [6.002, 1.998, 14.853], [3.986, 1.994, 16.241], [3.991, 3.991, 0.671], [5.99, 3.994, 2.091], [5.992, 5.992, 3.511], [3.996, 5.992, 4.931], [3.997, 3.996, 6.35], [5.993, 3.996, 7.766], [5.992, 5.992, 9.18], [3.997, 5.992, 10.599], [3.996, 3.996, 12.018], [5.997, 3.995, 13.434], [6.004, 5.993, 14.852], [3.992, 5.998, 16.247], [0.003, 0.006, 17.657], [1.962, 7.993, 19.002], [1.981, 1.991, 20.33], [0.003, 1.989, 21.686], [0.008, 7.987, 23.022], [1.971, 0.024, 24.356], [1.981, 1.993, 25.675], [0.041, 1.99, 27.108], [0.031, 3.99, 17.636], [1.962, 3.993, 19.011], [1.98, 5.999, 20.319], [0.04, 5.999, 21.701], [0.03, 3.996, 22.994], [1.972, 3.97, 24.355], [2.008, 5.997, 25.698], [7.972, 6.002, 27.114], [3.992, 7.994, 17.67], [6.028, 0.024, 18.992], [6.009, 1.971, 20.349], [3.992, 1.988, 21.622], [3.986, 0.002, 23.009], [6.017, 7.96, 24.352], [6.01, 1.97, 25.703], [3.957, 1.989, 27.044], [3.964, 3.993, 17.649], [6.029, 3.968, 18.991], [6.011, 6.019, 20.358], [3.957, 6.0, 21.641], [3.963, 3.99, 22.98], [6.019, 4.027, 24.351], [5.983, 6.019, 25.726], [4.012, 6.002, 27.051], [0.01, 0.004, 28.488], [1.975, 7.981, 29.824], [1.996, 1.998, 31.127], [0.005, 1.993, 32.455], [0.029, 3.993, 28.457], [1.976, 4.005, 29.812], [1.991, 5.992, 31.147], [0.028, 5.996, 32.489], [3.986, 7.967, 28.456], [6.015, 0.027, 29.795], [5.993, 1.971, 31.154], [3.989, 1.992, 32.447], [3.965, 4.02, 28.424], [6.016, 3.967, 29.792], [6.0, 6.02, 31.157], [3.967, 5.997, 32.472]]}, "run_times": ["r²SCAN+rVV10 relaxation of a strained layer in VASP, 2 runs (4 to 32 atoms): 76 to 1,120 s each on 16 vCPUs (Intel Xeon).", "r²SCAN and HSE06 levels of a strained layer in VASP, 2 runs (4 to 32 atoms): 237 to 1,381 s each on 16 vCPUs (AMD EPYC, Intel Xeon).", "r²SCAN levels of a strained layer, without and with spin–orbit coupling, in VASP, 2 runs (4 to 32 atoms): 44 to 457 s each on 16 vCPUs (AMD EPYC, Intel Xeon).", "r²SCAN relaxation of the superlattice in VASP (96 atoms): 839 s on 60 vCPUs (AMD EPYC)."]}